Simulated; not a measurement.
{"formula": "CaLuAgS3", "space_group": "C2/m", "property": "electric field gradients and quadrupole couplings", "method": {"name": "r²SCAN", "program": "dft", "known_error": "In our tests on 74 crystals, 83 quadrupole couplings of various elements lay typically 10% from the measured ones, and within 25% four times in five, though small ones can be far off."}, "notes": ["The gradients are for atoms at rest. Vzz is the tensor's principal value of largest size. A coupling is the size of eQVzz/h, for the isotope's tabulated quadrupole moment Q (Stone, IAEA, INDC(NDS)-0833, 2021). A site's number counts its element's sites in the structure's order.", "Spin–orbit coupling is left out, which can move the gradients at and beside Lu. In our tests it moved some heavy elements' by next to nothing, and Bi's in Bi₂Se₃ by over half.", "The remaining notes are on the crystal's structure and ground state.", "r²SCAN puts Cu's and Ag's filled d levels too high, so such a compound's gap is typically 0.6 to 1.1 eV too narrow, and can close."], "structure": {"cell": {"a": 16.907, "b": 3.833, "c": 8.185, "beta": 103.85}, "sites": [["Ag", "4i", 0.0245, 0, 0.7153], ["Ca", "4i", 0.3678, 0, 0.9279], ["Lu", "4i", 0.3344, 0, 0.411], ["S", "2a", 0, 0, 0], ["S", "2d", 0, 0.5, 0.5], ["S", "4i", 0.1716, 0, 0.3588], ["S", "4i", 0.1842, 0, 0.8262]], "relaxed_in": "r²SCAN", "starting_structure": "a calculated one from the Open Quantum Materials Database"}, "values": {"sites": {"Ag": {"Vzz_1e21_V_per_m2": -7.24, "asymmetry": 0.03}, "Ca": {"Vzz_1e21_V_per_m2": 1.31, "asymmetry": 0.3, "isotope": "43Ca", "quadrupole_coupling_size_MHz": 1.3, "highest_NQR_line_MHz": 0.275}, "Lu": {"Vzz_1e21_V_per_m2": 2.2, "asymmetry": 0.64, "isotope": "175Lu", "quadrupole_coupling_size_MHz": 186, "highest_NQR_line_MHz": 38.1}, "S1": {"Vzz_1e21_V_per_m2": 7.29, "asymmetry": 0.0, "Vzz_axis": "towards a neighbouring Ag", "isotope": "33S", "quadrupole_coupling_size_MHz": 12.2, "highest_NQR_line_MHz": 6.12}, "S2": {"Vzz_1e21_V_per_m2": -4.77, "asymmetry": 0.42, "Vzz_axis": "at 85° to its shortest bond (to Ag)", "isotope": "33S", "quadrupole_coupling_size_MHz": 8.0, "highest_NQR_line_MHz": 4.12}, "S3": {"Vzz_1e21_V_per_m2": -1.58, "asymmetry": 0.49, "Vzz_axis": "towards a neighbouring Lu", "isotope": "33S", "quadrupole_coupling_size_MHz": 2.65, "highest_NQR_line_MHz": 1.38}, "S4": {"Vzz_1e21_V_per_m2": 2.53, "asymmetry": 0.07, "Vzz_axis": "towards a neighbouring Ag", "isotope": "33S", "quadrupole_coupling_size_MHz": 4.25, "highest_NQR_line_MHz": 2.13}}}, "ground_state": {"method": "r²SCAN", "program": "dft", "energy_above_hull_meV_per_atom": 43, "magnetic_order": "none"}, "notes_on_the_results": {"notes": ["By Löwdin's projections, S1's p orbital along the axis of Vzz holds 1.59 electrons, and the two across it 1.70 each on average; S2's p orbital along the axis of Vzz holds 1.67 electrons, and the two across it 1.63 each on average; S4's p orbital along the axis of Vzz holds 1.61 electrons, and the two across it 1.63 each on average. These counts move charge from anions to cations, so they compare only between sites with like neighbours, and to about 0.03 electron. In our tests an imbalance of under 0.2 electron followed the gradient poorly."]}, "run_times": {"this_property": ["r²SCAN single point with electric field gradients (12 atoms, 160 k-points): 42 s on 4 vCPUs (Intel Xeon).", "r²SCAN single point (12 atoms, 160 k-points): 60 s on 4 vCPUs (Intel Xeon).", "Together these used 6.8 vCPU-minutes."]}}